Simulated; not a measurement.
{"material": "amorphous SiO₂/largely crystalline HfO₂ with an oxide layer of 75% Ti and 25% C", "family": "dipole layers between amorphous silica and largely crystalline hafnia", "design": {"dopant": "Ti", "codopant": "C", "share": 25}, "added_cations_1e14_per_cm2": {"C": 1.81, "Ti": 5.44}, "method": "Learned potentials made this structure. NEP89 quenched the two films, and PET-MAD relaxed them, and then, with every mass set to 25 u, melted the middle of the stack at 5000 K, held it at 3200 K for 4.5 ps, cooled it to 1400 K in 9 ps and then to 100 K, and relaxed it. r²SCAN at 500 eV (PAW, Γ point, dipole correction) then relaxed it for up to 12 steps, towards 0.12 eV/Å. Atoms tagged 0 stayed where the potentials put them, and those tagged 2 moved as one body. The undoped stacks' and crystalline oxides' values were calculated beforehand in the DFT code, with the same PAW files. A threshold shift is the vacuum step of a blank, which is the same stack with a layer of HfO₂, less this stack's. In trials with C alone, no chain of bonds joined the silica to the hafnia in 12 of 16 cells. The shift of such a cell is that of two separate faces with the oxide between them, and not of a bonded gate stack. About half of the carbon was free CO₂.", "check_against_measurements": "This method missed its check: for six elements, differences between mean shifts were 0.32 V off, where 0.25 was allowed and predicting no change gives 0.44. That supports a large change's direction, and not its size. The other quantities are unchecked. No measured shift was compared for C. Measured with Ti alone, in other stacks: about +0.25 V for 1 nm of its oxide (Maeng et al., Applied Physics Letters 96, 082905, 2010).", "limits": "There is no silicon channel, gate metal or fixed charge, and the layer was put at the interface by hand. The potentials have no explicit long-range electrostatics. PET-MAD's energies favour large dipoles more than r²SCAN's do, so it probably exaggerates differences between layers. The slab's free faces can set its gap. The melt's height is fixed by an assumed volume for each oxide, which the added thickness mostly repeats.", "note": "This is one small glass. Its step scatters from glass to glass by 0.6 to 1.2 V, depending on the layer, so only the mean of many is a prediction. A state's shares are as the DFT code divides it among the atoms, and another division would give other shares.", "zero_of_the_shifts": "The blank only adds HfO₂ to HfO₂, which should shift nothing, yet its vacuum step lies 0.26 ± 0.05 V from that of the stack with no layer, for an unknown cause. So the zero of these shifts is unsure by about that much, and those from the blank were mostly more negative than the measured ones. This layer's mean shift is negative from the blank and positive from the stack with no layer, so the calculation doesn't show which way it moves a threshold.", "threshold_shift_of_all_cells_V": {"mean": -0.143, "standard_error": 0.059, "cells": 124, "mean_from_the_stack_with_no_layer": 0.131}, "r2SCAN": {"vacuum_step_hafnia_less_silica_eV": -1.448, "slab_gap_eV": 3.265, "highest_filled_state_shares": {"Si": 0.0, "O": 0.95, "Hf": 0.04, "C": 0.0, "Ti": 0.0}, "lowest_empty_state_shares": {"Si": 0.01, "O": 0.19, "Hf": 0.01, "C": 0.0, "Ti": 0.79}, "threshold_shift_V": -0.574, "largest_force_left_eV_per_angstrom": 0.155, "dopants": {"C": {"effective_coordination_number": 2.0, "oxygen_bond_angstrom": 1.162, "share_of_its_oxygens_on_Si": 0.0, "share_of_its_oxygens_on_Hf": 0.0}, "Ti": {"effective_coordination_number": 4.18, "oxygen_bond_angstrom": 1.852, "share_of_its_oxygens_on_Si": 0.32, "share_of_its_oxygens_on_Hf": 0.42}}, "Si_O_Si_bridges": 44, "oxygens_on_one_Si": 8, "O_O_bonds": 0}, "structure_from_the_learned_potentials": {"cell_angstrom": [10.5, 10.5, 29.0], "elements": "Si O Si O Si O Si Si O O O Si O Si O O O Si O O O O Si O Si O O O O Si O O O O O O Si Si Si Si Si O O O O O Si O O O O O O O O O Si O O O Si Si O O O Si O Si O O Si Si O O Hf Hf O O Hf O Hf O O O O Hf Hf O Hf O Hf O O Hf O O O O O Hf O Hf O O O O Hf O O O O Hf O O Hf O O Hf Hf O O Hf O Hf Hf O Hf O O O Hf O O O Hf O O O O O O Hf Hf O O O C Ti O O Ti O Ti O C Ti O Ti O Ti O O O O O O O O", "tags": "010100001111110111111101100110010010111010000111100000100001010011010010121221122121122112221112211121211111221211112211122212121221221222121222111111111111111111111111", "positions_angstrom": [[3.743, 9.258, 7.158], [4.539, 4.469, 10.465], [0.996, 9.025, 6.317], [10.026, 6.02, 14.406], [5.669, 6.847, 7.324], [3.729, 0.395, 7.372], [1.188, 6.043, 5.997], [9.689, 3.949, 5.766], [8.171, 9.604, 12.406], [1.942, 8.522, 12.81], [9.71, 4.008, 12.08], [8.737, 1.343, 9.212], [1.444, 7.794, 10.299], [2.096, 1.167, 10.945], [6.398, 7.084, 8.749], [8.153, 3.508, 14.303], [2.337, 3.072, 15.467], [9.331, 3.05, 13.341], [0.323, 4.57, 9.773], [9.129, 0.307, 10.412], [6.131, 4.743, 12.745], [0.831, 2.207, 10.968], [3.985, 4.706, 6.119], [8.87, 1.642, 12.739], [0.721, 2.96, 15.79], [5.349, 4.508, 5.193], [6.988, 3.467, 7.026], [8.942, 2.79, 9.907], [2.494, 0.627, 12.42], [10.188, 5.199, 8.432], [9.614, 4.097, 7.393], [0.134, 10.352, 12.781], [8.946, 6.193, 8.716], [3.477, 3.138, 6.357], [1.452, 5.986, 12.418], [4.702, 2.614, 8.439], [6.032, 4.324, 11.191], [8.463, 8.016, 12.234], [4.611, 2.872, 10.013], [4.295, 1.884, 7.054], [10.235, 3.373, 10.673], [2.595, 9.152, 6.009], [4.532, 5.652, 7.369], [8.241, 4.316, 5.06], [0.747, 9.041, 7.927], [3.373, 1.996, 10.491], [1.114, 7.486, 11.869], [7.779, 7.513, 10.859], [10.031, 7.722, 12.04], [8.18, 1.117, 6.022], [0.695, 7.567, 5.65], [9.844, 1.242, 8.032], [0.072, 10.287, 5.828], [0.232, 5.026, 5.18], [1.783, 10.407, 9.97], [2.716, 5.594, 5.594], [6.854, 4.629, 5.875], [5.634, 1.477, 6.242], [7.288, 1.22, 8.433], [6.029, 2.689, 10.858], [9.772, 1.103, 6.38], [9.244, 0.241, 12.048], [5.046, 8.304, 6.822], [3.22, 8.6, 8.551], [7.169, 5.069, 10.322], [7.609, 6.464, 9.639], [6.85, 6.189, 6.385], [1.766, 8.958, 9.215], [0.929, 5.877, 7.608], [10.278, 2.436, 5.582], [1.657, 10.043, 13.297], [7.044, 1.832, 6.937], [4.053, 6.708, 18.425], [3.008, 3.026, 21.927], [5.378, 1.225, 18.593], [1.759, 6.518, 23.513], [5.862, 4.772, 23.937], [6.536, 6.578, 18.31], [2.669, 9.962, 19.818], [0.613, 4.769, 23.94], [1.76, 3.02, 23.513], [4.135, 1.283, 20.23], [8.257, 3.02, 21.927], [6.846, 1.261, 20.036], [9.329, 3.012, 18.352], [9.671, 8.268, 22.409], [7.009, 3.021, 23.514], [6.86, 4.779, 20.046], [2.699, 2.999, 19.811], [0.615, 8.269, 23.934], [4.422, 8.272, 22.409], [5.536, 10.022, 22.124], [4.134, 4.75, 20.21], [5.375, 4.819, 18.58], [5.373, 3.28, 15.191], [0.615, 1.271, 23.936], [8.256, 6.523, 21.927], [9.373, 1.263, 20.244], [9.449, 6.402, 18.368], [5.466, 8.302, 18.767], [3.056, 4.774, 23.885], [8.022, 6.49, 19.822], [0.285, 6.517, 22.124], [2.267, 6.055, 15.059], [4.107, 8.3, 20.34], [1.52, 8.273, 19.775], [8.041, 10.043, 19.803], [6.867, 8.287, 20.174], [0.287, 3.021, 22.123], [3.006, 10.02, 21.926], [9.372, 8.26, 20.128], [9.672, 4.768, 22.41], [0.27, 4.384, 16.405], [6.458, 3.029, 18.254], [0.091, 1.316, 18.429], [1.376, 2.989, 18.304], [8.306, 1.274, 23.885], [1.758, 10.019, 23.51], [10.418, 8.237, 18.218], [1.594, 4.851, 19.93], [0.179, 1.599, 16.39], [9.672, 1.271, 22.409], [5.864, 1.27, 23.939], [7.008, 6.521, 23.512], [7.95, 3.023, 19.812], [3.057, 8.271, 23.884], [2.651, 6.579, 19.85], [3.056, 1.272, 23.878], [6.56, 9.996, 18.278], [8.303, 4.772, 23.882], [4.422, 4.772, 22.41], [9.382, 4.736, 20.274], [8.307, 8.271, 23.885], [8.256, 10.022, 21.928], [0.111, 4.671, 18.459], [5.536, 3.021, 22.125], [3.007, 6.521, 21.927], [5.865, 8.273, 23.936], [7.226, 5.723, 15.592], [0.283, 10.02, 22.123], [5.997, 0.901, 13.49], [4.424, 1.271, 22.408], [7.01, 10.021, 23.514], [5.536, 6.523, 22.122], [1.583, 1.156, 19.921], [4.135, 4.954, 16.752], [5.337, 9.483, 10.965], [1.04, 5.254, 14.051], [9.454, 10.055, 18.308], [7.931, 7.437, 13.634], [2.922, 10.04, 16.505], [5.577, 10.05, 9.983], [6.607, 4.405, 14.492], [3.484, 8.289, 16.345], [6.183, 0.109, 14.312], [3.939, 3.014, 16.269], [4.098, 1.104, 16.54], [3.012, 6.516, 16.664], [0.264, 3.179, 14.164], [8.644, 6.89, 15.225], [1.533, 6.53, 17.844], [5.08, 8.92, 11.944], [1.531, 9.993, 17.78], [4.03, 2.971, 18.264], [6.355, 9.827, 15.154], [2.066, 10.202, 14.86], [4.056, 9.917, 18.368], [9.502, 7.999, 16.366]]}, "structure_after_r2SCAN": {"cell_angstrom": [10.5, 10.5, 29.0], "elements": "Si O Si O Si O Si Si O O O Si O Si O O O Si O O O O Si O Si O O O O Si O O O O O O Si Si Si Si Si O O O O O Si O O O O O O O O O Si O O O Si Si O O O Si O Si O O Si Si O O Hf Hf O O Hf O Hf O O O O Hf Hf O Hf O Hf O O Hf O O O O O Hf O Hf O O O O Hf O O O O Hf O O Hf O O Hf Hf O O Hf O Hf Hf O Hf O O O Hf O O O Hf O O O O O O Hf Hf O O O C Ti O O Ti O Ti O C Ti O Ti O Ti O O O O O O O O", "tags": "010100001111110111111101100110010010111010000111100000100001010011010010121221122121122112221112211121211111221211112211122212121221221222121222111111111111111111111111", "positions_angstrom": [[3.743, 9.258, 7.158], [4.458, 4.466, 10.39], [0.996, 9.025, 6.317], [9.734, 5.743, 14.231], [5.669, 6.847, 7.324], [3.729, 0.395, 7.372], [1.188, 6.043, 5.997], [9.689, 3.949, 5.766], [8.038, 9.528, 12.389], [1.844, 8.482, 12.725], [9.671, 3.946, 12.079], [8.724, 1.303, 9.198], [1.33, 7.767, 10.237], [2.06, 1.135, 10.948], [6.398, 7.084, 8.749], [7.865, 3.372, 14.143], [1.935, 2.682, 15.57], [9.093, 2.93, 13.25], [0.291, 4.54, 9.772], [9.06, 0.197, 10.338], [5.919, 4.776, 12.7], [0.801, 2.179, 10.95], [3.985, 4.706, 6.119], [8.653, 1.57, 12.558], [0.298, 2.688, 15.764], [5.349, 4.508, 5.193], [6.988, 3.467, 7.026], [8.908, 2.739, 9.916], [2.389, 0.589, 12.435], [10.188, 5.199, 8.432], [9.614, 4.097, 7.393], [-0.002, 10.323, 12.7], [8.946, 6.193, 8.716], [3.477, 3.138, 6.357], [1.313, 5.917, 12.25], [4.702, 2.614, 8.439], [5.928, 4.351, 11.148], [8.361, 7.949, 12.225], [4.558, 2.857, 10.009], [4.295, 1.884, 7.054], [10.206, 3.331, 10.652], [2.595, 9.152, 6.009], [4.532, 5.652, 7.369], [8.241, 4.316, 5.06], [0.747, 9.041, 7.927], [3.337, 1.964, 10.495], [1.006, 7.445, 11.801], [7.752, 7.488, 10.817], [9.939, 7.687, 12.08], [8.18, 1.117, 6.022], [0.695, 7.567, 5.65], [9.844, 1.242, 8.032], [0.072, 10.287, 5.828], [0.232, 5.026, 5.18], [1.766, 10.377, 9.972], [2.716, 5.594, 5.594], [6.854, 4.629, 5.875], [5.634, 1.477, 6.242], [7.288, 1.22, 8.433], [5.957, 2.707, 10.876], [9.772, 1.103, 6.38], [9.099, 0.151, 11.972], [5.046, 8.304, 6.822], [3.22, 8.6, 8.551], [7.12, 5.049, 10.309], [7.595, 6.434, 9.621], [6.85, 6.189, 6.385], [1.753, 8.94, 9.207], [0.929, 5.877, 7.608], [10.278, 2.436, 5.582], [1.498, 9.984, 13.231], [7.044, 1.832, 6.937], [3.536, 6.343, 18.324], [2.414, 2.671, 21.816], [4.845, 0.876, 18.483], [1.166, 6.163, 23.403], [5.269, 4.417, 23.827], [6.014, 6.227, 18.21], [2.13, 9.634, 19.71], [0.019, 4.414, 23.829], [1.166, 2.665, 23.403], [3.564, 0.92, 20.113], [7.664, 2.664, 21.817], [6.295, 0.908, 19.928], [8.778, 2.656, 18.254], [9.078, 7.913, 22.299], [6.416, 2.666, 23.403], [6.3, 4.425, 19.95], [2.148, 2.652, 19.702], [0.021, 7.914, 23.823], [3.828, 7.917, 22.298], [4.943, 9.667, 22.013], [3.563, 4.41, 20.111], [4.837, 4.474, 18.504], [5.007, 3.043, 15.005], [0.021, 0.916, 23.826], [7.663, 6.168, 21.816], [8.808, 0.909, 20.129], [8.923, 6.085, 18.262], [4.944, 7.941, 18.672], [2.462, 4.419, 23.775], [7.477, 6.14, 19.714], [-0.308, 6.162, 22.013], [1.878, 5.559, 14.934], [3.548, 7.947, 20.224], [0.983, 7.933, 19.644], [7.505, 9.694, 19.69], [6.32, 7.933, 20.081], [-0.306, 2.666, 22.013], [2.412, 9.665, 21.815], [8.822, 7.909, 20.041], [9.078, 4.413, 22.3], [-0.273, 4.063, 16.371], [5.919, 2.683, 18.128], [-0.45, 0.975, 18.294], [0.823, 2.648, 18.221], [7.713, 0.919, 23.774], [1.165, 9.664, 23.4], [9.922, 7.885, 18.155], [1.035, 4.511, 19.837], [-0.33, 1.315, 16.269], [9.079, 0.916, 22.299], [5.27, 0.915, 23.828], [6.414, 6.166, 23.402], [7.391, 2.664, 19.699], [2.463, 7.916, 23.773], [2.114, 6.219, 19.734], [2.462, 0.917, 23.768], [6.043, 9.632, 18.176], [7.71, 4.417, 23.771], [3.828, 4.417, 22.3], [8.803, 4.392, 20.162], [7.714, 7.916, 23.775], [7.662, 9.667, 21.818], [-0.446, 4.322, 18.377], [4.942, 2.666, 22.014], [2.413, 6.166, 21.816], [5.271, 7.918, 23.826], [6.887, 5.516, 15.488], [-0.31, 9.664, 22.013], [5.491, 0.371, 13.428], [3.83, 0.916, 22.297], [6.416, 9.666, 23.404], [4.942, 6.168, 22.012], [1.018, 0.803, 19.814], [3.727, 4.619, 16.637], [5.217, 9.187, 10.854], [0.713, 5.009, 13.722], [8.949, 9.686, 18.208], [7.734, 7.308, 13.553], [2.518, 9.717, 16.47], [5.512, 9.991, 10.068], [6.276, 4.2, 14.402], [2.943, 7.931, 16.248], [5.627, -0.454, 14.232], [3.607, 2.677, 16.155], [3.812, 0.776, 16.47], [2.529, 6.142, 16.562], [-0.004, 2.955, 14.11], [8.36, 6.601, 15.106], [1.051, 6.162, 17.731], [4.91, 8.39, 11.642], [1.073, 9.709, 17.664], [3.491, 2.642, 18.164], [5.751, 9.221, 15.043], [1.778, 10.074, 14.814], [3.546, 9.568, 18.263], [9.199, 7.697, 16.231]]}, "run_times": ["melt and quench of 2 cells with the learned potential PET-MAD, 64 runs (168 atoms): 2,254 to 6,858 s each on 4 vCPUs (AMD EPYC, Intel Xeon).", "r²SCAN relaxation, 124 runs (168 atoms): 97 to 1,110 s each on 16 vCPUs (AMD EPYC, Intel Xeon).", "HSE06 single point, 4 runs (168 atoms): 434 to 783 s each on 16 vCPUs (AMD EPYC, Intel Xeon)."]}